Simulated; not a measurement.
{"formula": "MgIr2Si", "space_group": "P4/mmm", "property": "electric field gradients and quadrupole couplings", "method": {"name": "r²SCAN", "program": "dft", "known_error": "These runs use's own PAW data, which differ from the ground state's."}, "notes": ["The gradients are for atoms at rest. Vzz is the tensor's principal value of largest size. A coupling is the size of eQVzz/h, for the isotope's tabulated quadrupole moment Q (Stone, IAEA, INDC(NDS)-0833, 2021).", "Spin–orbit coupling is left out, which can move the gradients at and beside Ir. In our tests it moved some heavy elements' by next to nothing, and Bi's in Bi₂Se₃ by over half."], "caution": "Some of these results are doubtful; see the notes after them.", "values": {"sites": {"Mg": {"Vzz_1e21_V_per_m2": -0.03}, "Ir": {"Vzz_1e21_V_per_m2": 8.48, "asymmetry": 0.0, "Vzz_axis": "along c", "isotope": "191Ir", "quadrupole_coupling_size_MHz": 167, "highest_NQR_line_MHz": 83.7}, "Si": {"Vzz_1e21_V_per_m2": -1.48, "asymmetry": 0.0}}}, "structure": {"cell": {"a": 2.903, "c": 6.636}, "sites": [["Mg", "1a", 0, 0, 0], ["Ir", "2h", 0.5, 0.5, 0.2864], ["Si", "1b", 0, 0, 0.5]], "relaxed_in": "r²SCAN", "starting_structure": "a calculated one from the Alexandria database"}, "ground_state": {"method": "r²SCAN", "program": "dft", "energy_above_hull_meV_per_atom": 24, "magnetic_order": "none"}, "notes_on_the_results": {"notes": ["By Löwdin's projections in the DFT code, Ir's d orbitals hold 8.30 electrons, and dxy + dx²−y² − (dxz + dyz)/2 − dz² is −0.15, with z along the axis of Vzz. These counts move charge from anions to cations, so they compare only between sites with like neighbours, and to about 0.03 electron. A positive imbalance makes Vzz more positive, but uneven p orbitals, which aren't counted, often outweigh it.", "The gradient at Ir is less sure than the known error says.", "At Mg and Si, a coarser mesh of k-points may change the gradient by up to a quarter, or by 0.04 × 10²¹ V/m² where it is small.", "At Mg the asymmetry comes out as 0.00, and 25Mg's coupling and highest NQR line as 0.134 and 0.04 MHz. Only Vzz is given as a value, and it shows only that the gradient is near zero, since in a metal so small a one may be mostly the k-mesh's noise.", "The remaining notes are on the crystal's structure and ground state.", "Learned potentials relaxed some other structures of this formula and put them higher, and DFT didn't calculate them, so one may still be lower."]}, "run_times": {"this_property": ["r²SCAN single point with electric field gradients (4 atoms, 17,496 k-points): 92 s on 4 vCPUs (Intel Xeon).", "r²SCAN single point with electric field gradients on a coarser k-mesh as a check (4 atoms, 7,056 k-points): 63 s on 4 vCPUs (Intel Xeon).", "r²SCAN single point (4 atoms, 3,584 k-points): 17 s on 4 vCPUs (AMD EPYC).", "Together these used 11 vCPU-minutes."]}}